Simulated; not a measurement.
{"material": "amorphous SiO₂/largely crystalline HfO₂ with an oxide layer of 50% V and 50% Y, at 3.6×10¹⁴ cations/cm²", "family": "thinner and thicker dipole layers between amorphous silica and largely crystalline hafnia", "design": {"dopant": "V", "codopant": "Y", "share": 50, "cations": 4}, "added_cations_1e14_per_cm2": {"V": 1.81, "Y": 1.81}, "method": "Learned potentials made this structure. NEP89 quenched the two films, and PET-MAD relaxed them, and then, with every mass set to 25 u, melted the middle of the stack at 5000 K, held it at 3200 K for 4.5 ps, cooled it to 1400 K in 9 ps and then to 100 K, and relaxed it. r²SCAN at 500 eV (PAW, Γ point, dipole correction) then relaxed it for up to 12 steps, towards 0.12 eV/Å. Atoms tagged 0 stayed where the potentials put them, and those tagged 2 moved as one body. The undoped stacks' and crystalline oxides' values were calculated beforehand in the DFT code, with the same PAW files. A threshold shift is the vacuum step of a blank, which is the same stack with a layer of HfO₂, less this stack's. The blank's layer has as many cations as this one. What HSE06 adds to the blank is taken from a blank with eight. No cell was tested for whether bonds still join the silica to the hafnia.", "check_against_measurements": "At this dose the method failed its check. With La, Al and Y, mean shifts from the blank were 0.165 V off, where predicting no shift gives 0.166, though the three came out in the measured order. From the stack with no layer, which wasn't the check's zero, they were 0.05 V off. The measured values were interpolated or scaled from other doses, and the other elements and quantities are unchecked at this one. No measured shift was compared for V. Measured with Y alone, in other stacks: −0.14 V for 0.1 nm of its oxide, and −0.22 V for 0.7 nm (Zheng et al., IEEE Transactions on Electron Devices, 2022).", "limits": "There is no silicon channel, gate metal or fixed charge, and the layer was put at the interface by hand. The potentials have no explicit long-range electrostatics. PET-MAD's energies favour large dipoles more than r²SCAN's do, so it probably exaggerates differences between layers. The slab's free faces can set its gap. The melt's height is fixed by an assumed volume for each oxide, which the added thickness mostly repeats.", "note": "This is one small glass. Its step scatters from glass to glass by 0.6 to 1.2 V, depending on the layer, so only the mean of many is a prediction. A state's shares are as the DFT code divides it among the atoms, and another division would give other shares.", "zero_of_the_shifts": "The blank only adds HfO₂ to HfO₂, which should shift nothing, yet its vacuum step lies 0.21 ± 0.05 V from that of the stack with no layer, for an unknown cause. So the zero of these shifts is unsure by about that much, and those from the blank were mostly more negative than the measured ones. This layer's mean shift is negative from the blank and positive from the stack with no layer, so the calculation doesn't show which way it moves a threshold.", "threshold_shift_of_all_cells_V": {"mean": -0.202, "standard_error": 0.075, "cells": 128, "mean_from_the_stack_with_no_layer": 0.011}, "r2SCAN": {"vacuum_step_hafnia_less_silica_eV": -2.696, "slab_gap_eV": 2.569, "highest_filled_state_shares": {"Si": 0.04, "O": 0.94, "Hf": 0.0, "Y": 0.02, "V": 0.0}, "lowest_empty_state_shares": {"Si": 0.01, "O": 0.28, "Hf": 0.04, "Y": 0.0, "V": 0.67}, "threshold_shift_V": 1.118, "largest_force_left_eV_per_angstrom": 0.115, "dopants": {"V": {"effective_coordination_number": 3.83, "oxygen_bond_angstrom": 1.717, "share_of_its_oxygens_on_Si": 0.25, "share_of_its_oxygens_on_Hf": 0.62}, "Y": {"effective_coordination_number": 5.03, "oxygen_bond_angstrom": 2.225, "share_of_its_oxygens_on_Si": 0.5, "share_of_its_oxygens_on_Hf": 0.67}}, "Si_O_Si_bridges": 41, "oxygens_on_one_Si": 14, "O_O_bonds": 0}, "structure_from_the_learned_potentials": {"cell_angstrom": [10.5, 10.5, 28.0], "elements": "Si O O O O Si O Si O O O O O O O O Si O O O O Si Si O Si Si Si Si O O O O O O O O O Si O O O Si Si O O O Si O Si Si Si Si O O Si O O O O O O O Si Si O O Si Si O Si O O O O O O O Hf O O O O O O Hf Hf Hf Hf Hf Hf Hf O O Hf Hf Hf Hf Hf Hf Hf Hf Hf Hf O O O O O Hf O O O Hf O O Hf O O O O O O O O O O O O O Hf O O Hf O O O O O Hf O O O O O O Y O O V O Y V O O O O", "tags": "000001100110010111111111100010001000000110111110011101001001010011111110221112121112121112222121111112212212211121221112221222122211222211122112111111111111", "positions_angstrom": [[9.438, 1.567, 7.324], [3.667, 6.087, 7.484], [10.252, 8.343, 5.704], [7.912, 2.169, 7.477], [0.241, 3.894, 8.606], [9.919, 7.608, 13.417], [3.962, 1.644, 15.794], [0.986, 3.529, 7.232], [6.335, 0.138, 7.239], [7.002, 5.694, 11.397], [4.681, 10.436, 10.524], [3.45, 8.221, 9.007], [4.907, 9.695, 5.347], [1.521, 1.952, 11.147], [9.073, 8.654, 8.203], [2.906, 3.698, 13.169], [0.009, 4.471, 18.687], [6.361, 1.673, 11.606], [1.186, 5.533, 10.376], [4.14, 9.712, 14.668], [3.341, 8.899, 12.267], [6.493, 6.94, 10.503], [6.636, 0.743, 12.89], [9.338, 6.269, 12.685], [10.325, 5.039, 9.693], [6.342, 1.71, 7.594], [2.511, 9.424, 8.417], [1.383, 8.343, 5.907], [9.53, 7.703, 14.946], [2.467, 2.821, 7.355], [5.47, 8.047, 7.287], [5.261, 2.635, 6.778], [1.405, 1.637, 15.57], [9.355, 0.16, 6.544], [1.267, 4.969, 6.558], [10.402, 2.577, 6.468], [9.43, 6.233, 8.944], [3.481, 10.419, 5.759], [10.253, 1.352, 8.718], [1.771, 10.33, 9.545], [5.559, 6.423, 9.249], [2.72, 5.62, 6.237], [4.245, 0.799, 14.434], [9.289, 4.419, 10.839], [5.821, 1.888, 9.108], [5.362, 7.832, 11.216], [2.845, 2.409, 12.129], [7.583, 8.795, 5.959], [6.082, 9.27, 6.424], [5.179, 1.51, 10.518], [4.813, 9.268, 11.672], [9.283, 7.745, 9.503], [2.229, 6.995, 5.474], [10.001, 0.352, 11.052], [9.071, 9.065, 6.615], [2.196, 9.582, 5.188], [0.147, 0.368, 13.598], [1.453, 8.596, 7.513], [3.56, 4.339, 5.571], [7.788, 7.845, 10.188], [3.37, 10.364, 7.399], [0.069, 8.119, 10.365], [4.518, 7.212, 8.296], [3.714, 2.834, 6.258], [6.008, 9.773, 12.64], [0.223, 8.111, 17.383], [9.504, 10.423, 12.518], [8.409, 5.124, 12.012], [3.305, 1.173, 13.138], [0.66, 0.955, 10.09], [3.994, 2.516, 10.96], [3.457, 1.497, 5.328], [0.191, 9.807, 20.785], [3.695, 2.033, 20.993], [4.796, 6.859, 15.304], [8.216, 0.716, 13.068], [4.107, 1.347, 18.208], [7.194, 0.561, 22.374], [8.526, 2.578, 15.386], [7.189, 9.806, 20.786], [2.135, 3.176, 19.194], [5.402, 3.729, 18.965], [6.839, 1.093, 17.51], [5.441, 6.968, 22.805], [7.401, 4.795, 18.743], [3.693, 0.559, 22.372], [8.887, 2.083, 17.38], [7.268, 9.905, 18.593], [3.681, 5.149, 14.514], [1.942, 8.398, 21.269], [8.942, 3.151, 21.289], [8.94, 4.525, 22.758], [1.943, 1.711, 22.809], [5.3, 7.627, 17.042], [5.442, 8.398, 21.269], [0.058, 9.722, 18.596], [2.28, 2.183, 17.315], [5.439, 2.552, 17.022], [2.969, 8.14, 14.204], [3.497, 4.67, 18.758], [3.51, 9.982, 18.688], [7.191, 5.817, 22.384], [3.691, 5.818, 22.383], [5.398, 9.006, 19.036], [8.941, 6.966, 22.804], [5.44, 9.772, 22.736], [7.895, 4.096, 13.189], [1.94, 4.525, 22.758], [5.443, 3.149, 21.29], [2.312, 6.395, 15.576], [6.662, 6.334, 17.842], [1.941, 8.6, 19.193], [0.191, 5.817, 22.382], [3.878, 6.488, 18.142], [3.69, 4.557, 20.804], [0.193, 0.561, 22.372], [9.016, 0.622, 18.827], [8.191, 5.335, 15.542], [1.679, 0.466, 18.233], [0.191, 4.559, 20.803], [5.442, 4.526, 22.758], [7.192, 4.559, 20.803], [1.402, 5.481, 18.456], [0.192, 2.036, 20.994], [8.945, 9.77, 22.737], [1.941, 6.967, 22.803], [3.507, 8.734, 17.113], [3.692, 7.281, 20.987], [0.191, 7.28, 20.986], [8.942, 8.396, 21.269], [7.028, 8.765, 16.937], [7.332, 3.497, 17.297], [1.944, 3.15, 21.289], [8.943, 1.71, 22.811], [7.192, 7.28, 20.986], [7.194, 2.035, 20.995], [9.223, 8.86, 12.64], [5.754, 3.899, 15.259], [1.998, 7.222, 17.406], [5.445, 1.71, 22.811], [1.943, 9.772, 22.738], [1.568, 9.361, 15.336], [8.817, 8.59, 19.096], [3.687, 9.806, 20.784], [3.412, 6.411, 13.127], [1.869, 7.326, 11.178], [9.091, 3.396, 19.21], [1.057, 7.712, 13.205], [0.578, 0.202, 15.251], [0.253, 3.247, 17.506], [8.728, 7.241, 16.804], [7.568, 3.954, 14.922], [9.904, 0.235, 16.577], [5.819, 1.269, 14.189], [3.551, 3.818, 16.942], [9.322, 5.588, 18.317]]}, "structure_after_r2SCAN": {"cell_angstrom": [10.5, 10.5, 28.0], "elements": "Si O O O O Si O Si O O O O O O O O Si O O O O Si Si O Si Si Si Si O O O O O O O O O Si O O O Si Si O O O Si O Si Si Si Si O O Si O O O O O O O Si Si O O Si Si O Si O O O O O O O Hf O O O O O O Hf Hf Hf Hf Hf Hf Hf O O Hf Hf Hf Hf Hf Hf Hf Hf Hf Hf O O O O O Hf O O O Hf O O Hf O O O O O O O O O O O O O Hf O O Hf O O O O O Hf O O O O O O Y O O V O Y V O O O O", "tags": "000001100110010111111111100010001000000110111110011101001001010011111110221112121112121112222121111112212212211121221112221222122211222211122112111111111111", "positions_angstrom": [[9.438, 1.567, 7.324], [3.667, 6.087, 7.484], [10.252, 8.343, 5.704], [7.912, 2.169, 7.477], [0.241, 3.894, 8.606], [9.744, 7.56, 13.272], [3.606, 1.616, 15.572], [0.986, 3.529, 7.232], [6.335, 0.138, 7.239], [6.906, 5.68, 11.353], [4.6, 10.41, 10.45], [3.45, 8.221, 9.007], [4.907, 9.695, 5.347], [1.347, 1.889, 11.127], [9.073, 8.654, 8.203], [2.733, 3.6, 13.057], [-0.364, 4.442, 18.44], [6.105, 1.718, 11.67], [1.076, 5.446, 10.455], [3.942, 9.645, 14.597], [3.228, 8.842, 12.18], [6.444, 6.938, 10.47], [6.462, 0.735, 12.884], [9.244, 6.155, 12.614], [10.253, 4.997, 9.688], [6.342, 1.71, 7.594], [2.511, 9.424, 8.417], [1.383, 8.343, 5.907], [9.319, 7.688, 14.792], [2.467, 2.821, 7.355], [5.47, 8.047, 7.287], [5.261, 2.635, 6.778], [1.013, 1.616, 15.356], [9.355, 0.16, 6.544], [1.267, 4.969, 6.558], [10.402, 2.577, 6.468], [9.43, 6.233, 8.944], [3.481, 10.419, 5.759], [10.253, 1.352, 8.718], [1.735, 10.29, 9.55], [5.533, 6.393, 9.232], [2.72, 5.62, 6.237], [4.052, 0.714, 14.301], [9.154, 4.339, 10.748], [5.821, 1.866, 9.116], [5.319, 7.832, 11.185], [2.702, 2.341, 11.996], [7.583, 8.795, 5.959], [6.082, 9.27, 6.424], [5.055, 1.499, 10.461], [4.694, 9.246, 11.601], [9.245, 7.735, 9.49], [2.229, 6.995, 5.474], [9.846, 0.249, 10.927], [9.071, 9.065, 6.615], [2.196, 9.582, 5.188], [-0.03, 0.166, 13.423], [1.453, 8.596, 7.513], [3.56, 4.339, 5.571], [7.739, 7.825, 10.143], [3.37, 10.364, 7.399], [0.017, 8.107, 10.366], [4.518, 7.212, 8.296], [3.714, 2.834, 6.258], [5.818, 9.78, 12.633], [-0.144, 8.045, 17.205], [9.286, 10.308, 12.357], [8.29, 5.049, 11.919], [3.229, 1.085, 12.947], [0.572, 0.871, 10.061], [3.805, 2.469, 10.79], [3.457, 1.497, 5.328], [-0.197, 9.772, 20.531], [3.307, 1.998, 20.739], [4.495, 6.821, 15.125], [8.052, 0.664, 12.944], [3.745, 1.303, 17.968], [6.806, 0.525, 22.12], [8.225, 2.538, 15.183], [6.802, 9.771, 20.532], [1.763, 3.138, 18.948], [5.032, 3.678, 18.716], [6.485, 1.07, 17.307], [5.054, 6.932, 22.55], [7.015, 4.746, 18.484], [3.305, 0.524, 22.118], [8.516, 2.03, 17.15], [6.903, 9.869, 18.355], [3.44, 5.046, 14.363], [1.554, 8.363, 21.015], [8.555, 3.116, 21.035], [8.553, 4.49, 22.504], [1.556, 1.675, 22.555], [4.957, 7.616, 16.843], [5.055, 8.362, 21.015], [-0.306, 9.682, 18.35], [1.912, 2.147, 17.07], [5.078, 2.495, 16.767], [2.768, 8.074, 14.091], [3.133, 4.631, 18.502], [3.136, 9.946, 18.444], [6.804, 5.782, 22.13], [3.304, 5.782, 22.129], [5.03, 8.966, 18.803], [8.554, 6.931, 22.55], [5.053, 9.736, 22.482], [7.691, 4.01, 13.051], [1.552, 4.49, 22.504], [5.055, 3.114, 21.036], [2.032, 6.339, 15.407], [6.296, 6.308, 17.637], [1.572, 8.574, 18.957], [-0.196, 5.781, 22.128], [3.518, 6.456, 17.952], [3.302, 4.522, 20.55], [-0.195, 0.525, 22.118], [8.653, 0.576, 18.605], [7.854, 5.321, 15.35], [1.315, 0.43, 17.987], [-0.197, 4.523, 20.549], [5.054, 4.49, 22.504], [6.805, 4.524, 20.549], [1.032, 5.441, 18.222], [-0.195, 2.0, 20.74], [8.557, 9.735, 22.483], [1.553, 6.931, 22.548], [3.156, 8.681, 16.9], [3.304, 7.246, 20.733], [-0.197, 7.245, 20.732], [8.555, 8.361, 21.015], [6.678, 8.745, 16.706], [6.958, 3.474, 17.009], [1.556, 3.114, 21.035], [8.555, 1.674, 22.557], [6.804, 7.245, 20.732], [6.806, 2.0, 20.741], [8.947, 8.756, 12.485], [5.402, 3.908, 14.996], [1.639, 7.182, 17.182], [5.057, 1.675, 22.557], [1.555, 9.737, 22.484], [1.338, 9.323, 15.248], [8.438, 8.548, 18.859], [3.3, 9.77, 20.53], [3.163, 6.333, 12.979], [1.81, 7.255, 11.103], [8.688, 3.346, 18.961], [0.877, 7.728, 13.096], [0.286, 0.11, 15.094], [-0.124, 3.222, 17.277], [8.38, 7.22, 16.579], [7.253, 3.923, 14.746], [9.542, 0.143, 16.36], [5.656, 1.2, 14.232], [3.196, 3.794, 16.684], [8.941, 5.549, 18.097]]}, "run_times": ["melt and quench of 2 cells with the learned potential PET-MAD, 64 runs (156 atoms): 1,928 to 7,287 s each on 4 vCPUs (AMD EPYC, Intel Xeon).", "r²SCAN relaxation, 128 runs (156 atoms): 80 to 894 s each on 16 vCPUs (AMD EPYC, Intel Xeon).", "HSE06 single point, 4 runs (156 atoms): 507 to 569 s each on 16 vCPUs (AMD EPYC)."]}